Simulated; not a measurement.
{"formula": "Cu3SbSe3", "space_group": "Pnma", "property": "relaxed structure and ground state", "method": {"name": "SCAN", "program": "VASP 6.6.1", "in_general": "The crystal is relaxed with density functional theory in VASP, a plane-wave PAW code, using SCAN, a meta-GGA functional, with spin. DFT starts from a learned potential's guess (PET-MAD or PET-OMat) where that lies near the starting structure, and from the starting structure too where the guess goes far. A few collinear magnetic orders are tried wherever a moment survives, and the relaxation keeps the starting symmetry unless such an order lowers it. All this is at 0 K, for perfectly ordered crystals, without zero-point energy, spin–orbit coupling, a Hubbard U or long-range dispersion forces. VASP gives the energies, forces and stresses, and our own optimiser moves the atoms and the cell, with the stress corrected for the finite cutoff."}, "values": {"volume_Å3_per_atom": 20.54, "density_g_per_cm3": 6.34, "formation_energy_eV_per_atom": -0.133, "band_gap_eV": 0.63, "least_direct_gap_eV": 0.75, "magnetic_order": "none"}, "structure": {"cell": {"a": 7.983, "b": 10.61, "c": 6.791}, "sites": [["Cu", "4c", 0.2141, 0.25, 0.0425], ["Cu", "8d", 0.106, 0.0545, 0.2187], ["Sb", "4c", 0.2524, 0.25, 0.6234], ["Se", "4c", 0.013, 0.25, 0.3567], ["Se", "8d", 0.1572, 0.0564, 0.8459]], "relaxed_in": "SCAN", "starting_structure": "a measured one from the Crystallography Open Database", "before_relaxation": {"space_group": "Pnma", "cell": {"a": 7.986, "b": 10.614, "c": 6.837}, "sites": [["Cu", "4c", 0.1912, 0.25, 0.0691], ["Cu", "8d", 0.0913, 0.0427, 0.2554], ["Sb", "4c", 0.2511, 0.25, 0.6115], ["Se", "4c", 0.006, 0.25, 0.3643], ["Se", "8d", 0.1611, 0.0658, 0.8447]]}}, "measured": ["Measured at an unlisted temperature: a = 7.986 Å, b = 10.614 Å and c = 6.837 Å (Pfitzner, Zeitschrift für anorganische und allgemeine Chemie 621, 685, 1995; COD 1536567). The relaxed volume is 0.8% smaller. In the measured cell, the relaxed fractional coordinates put the farthest atom 0.30 Å from its measured place. One Sb atom's nearest Cu in the measured crystal lies at 3.16 Å, and in the relaxed one those two lie 2.86 Å apart. One Cu atom's 2 nearest Cu in the measured crystal lie at a mean of 2.66 Å, and in the relaxed one the same atoms lie at a mean of 2.55 Å. Either the calculation or the measurement may be at fault, since published coordinates are often much less sure than the cell."], "notes_on_the_results": {"notes": ["Relaxed Cu₃SbSe₃: space group Pnma, 28 atoms in the primitive cell, 20.54 Å³ per atom, 6.34 g/cm³", "Neighbours: Cu1 has 4 Se (1 at 2.48, 2 at 2.49 and 1 at 2.67 Å), 2 Cu at 2.54 Å and 1 Sb at 2.86 Å [CuSe₄ tetrahedron]. Cu2 has 4 Se (2 at 2.39, 1 at 2.45 and 1 at 2.56 Å) and 1 Cu at 2.54 Å [CuSe₄, with angles of 88 to 122°]. Sb has 3 Se (1 at 2.63 and 2 at 2.66 Å) and 1 Cu at 2.86 Å [SbSe₃, with angles of 101°]. Se1 has 4 Cu (2 at 2.39, 1 at 2.48 and 1 at 2.67 Å) and 1 Sb at 2.63 Å. Se2 has 4 Cu at 2.39 to 2.56 Å and 1 Sb at 2.66 Å.", "DFT ends in this structure both from the starting structure and from a learned potential's guess.", "Formation energy: −0.133 eV per atom, from fcc Cu (space group Fm-3m), rhombohedral Sb (space group R-3m) and trigonal Se (space group P3_121).", "Magnetism: no moments survive from a start with parallel spins.", "Band gap (SCAN): 0.63 eV, indirect, from Γ to the zone-boundary point k = (0, 0.5, 0.5). The least direct gap is 0.75 eV, at a point near k = (0.2, 0, 0). Here k is in the reciprocal axes of the conventional cell."]}, "run_times": {"this_calculation": ["The learned potential PET-MAD, first guess at the structure, which DFT may not use (28 atoms): 16 s on 4 vCPUs (AMD EPYC).", "VASP, SCAN single point, 5 runs (28 atoms): from 10 min (12 k-points, spin-polarised, light settings) to 21 min (64 k-points) on 16 vCPUs (AMD EPYC), summing to 76 min.", "The learned potential PET-OMat, finite-difference Hessian to precondition DFT's relaxation, 2 runs (28 atoms): 12 to 13 s each on 4 vCPUs (Intel Xeon).", "VASP, SCAN relaxation, 2 runs (28 atoms): 42 min (24 k-points, 7 steps) and 46 min (12 k-points, 10 steps) on 16 vCPUs (AMD EPYC).", "VASP, SCAN single point with band energies (28 atoms, 36 k-points, bands at 145 k-points): 1.9 h on 16 vCPUs (AMD EPYC).", "Together these used 73 vCPU-hours."]}}